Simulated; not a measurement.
{"formula": "Y5Sn3", "space_group": "P6_3/mcm", "property": "Bader charges", "method": {"name": "r²SCAN, with Bader's analysis of the density", "program": "our DFT code", "known_error": "In our tests on over 100 crystals, our DFT code's and VASP's mean charges of an element differed by 0.01 e in the median, and by about 0.3 e at most, in perchlorates, where our DFT code's match a calculation with all the electrons."}, "notes": ["Sites are numbered by element in the order of the structure's list, and are given only where an element's atoms differ by 0.05 e or more.", "A Bader charge is not an oxidation state: in a salt it's usually smaller, and in an alloy it also counts how the atoms share the space.", "Our own script averages the atoms' charges, and gives any maximum of the density on a bond between two like atoms of a non-metal or metalloid to those atoms.", "Electrons between the atoms, as in an electride, count as an atom's unless the density has a maximum there.", "The values leave out spin–orbit coupling."], "caution": "The crystal's structure or ground state is in some doubt; see the notes after the results.", "structure": {"cell": {"a": 8.956, "c": 6.595}, "sites": [["Y", "4d", "1/3", "2/3", 0], ["Y", "6g", 0.24, 0, 0.25], ["Sn", "6g", 0.6059, 0, 0.25]], "relaxed_in": "r²SCAN", "starting_structure": "a measured one from the Crystallography Open Database"}, "values": {"mean_charges_e": {"Y": 1.36, "Sn": -2.26}, "charges_of_unlike_sites_e": {"Y1": 1.46, "Y2": 1.3}, "mean_basin_volumes_Å3": {"Y": 20.4, "Sn": 42.3}, "electrons_outside_the_atoms_per_formula_unit": 0.04}, "ground_state": {"method": "r²SCAN", "program": "our DFT code", "energy_above_hull_meV_per_atom": 0, "magnetic_order": "ferromagnetic", "kind_of_order_is_decided_in_this_method": false}, "notes_on_the_results": {"notes": ["The density has maxima away from the nuclei, whose 0.04 electrons per formula unit belong to no atom.", "The remaining notes are on the crystal's structure and ground state.", "The magnetic order is undecided, since the lowest states are too close to rank with confidence. DFT often gives a metal weak moments that the real one lacks, so this one's may not be real."]}, "run_times": {"this_property": ["Our DFT code, r²SCAN single point with Bader charges (16 atoms, 288 k-points, spin-polarised): 86 s on 16 vCPUs (AMD EPYC)."]}}